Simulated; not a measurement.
{"series": "Selective deposition: Hf(NMe₂)₄ [tetrakis(dimethylamido)hafnium], after SiMe₂(NMe₂)₂ [bis(dimethylamino)dimethylsilane], on two surfaces. The first is bare W(110), and the second is each member in turn", "what_changes": "the second surface", "about": "These values are gathered from the members' own records, and the series may have further members that aren't given here. A pair of members is compared in the methods that have both. The methods disagree on it if two put it in opposite orders, each by more than any stated margin, and it's otherwise too close to tell if one is within that margin. Signs are counted likewise. A percentage is null where the mean size is within the margin. Agreement between methods doesn't show that they're right.", "quantities": [{"quantity": "the inhibitor's binding energy on the first clean surface less that on the second, in eV, which is negative where the first binds it more strongly", "methods_and_checks": ["Plane-wave PAW DFT, on periodic slabs. Learned potentials quenched any glass and proposed the poses and paths, and r²SCAN+rVV10 refined the lowest, so it gives the structures, bond lengths and charges. The other functionals' energies are single points on those structures, with hybrids only where the slab has a gap. A lower pose or path may exist, and only a few sorts of first reaction were searched. This method's transition states missed our check against measurements: r²SCAN+rVV10 put 18 of 19, mostly of small molecules on silicon and metals, lower against the gas than experiments do, and was off by 0.38 eV on average (76% of their mean size, or 3.7 decades in a rate at 250 °C), and rev-vdW-DF2 by 0.30 eV (59%). A second check judged r²SCAN+rVV10's mean errors by pass marks that we fixed beforehand. Its measurements are mostly of small molecules, and its desorptions mostly of weakly bound ones, near 200 K. The 55 free-energy barriers to desorption from metals were 22% off, mostly too high, which passes, but is no better than guessing one value for all (rev-vdW-DF2 was 30% off, mostly too low, and misses). Without Au and Ag r²SCAN+rVV10's error is 32%, which would miss. The 31 on bare oxides and graphite were 18% off, which passes (rev-vdW-DF2 was 29% off, and misses). The 20 prefactors of desorption were 1.5 decades off, mostly too high, which only just passes, but is no better than guessing one value for all. The 16 free-energy barriers to a first reaction on metals were 26% off, mostly too low, which misses (rev-vdW-DF2 was 26% off, mostly too low, and misses). The 14 free-energy barriers to a layer's decomposition on metals were 51% off, mostly too high, which misses, and is no better than guessing one value for all (rev-vdW-DF2 was 50% off, and misses). The worst was four times too high, in a perfect layer that left its fragments no free site, and 3 more layers gave no value. The 10 chances that a precursor reacts at a collision were 4.2 decades off, too high in 8, which misses, and is no better than guessing one value for all (rev-vdW-DF2 was 4.0 decades off, too high in 8, and misses). About half of those references are our estimates from the dose that saturates a face, whereas the calculation is for its best site. The 12 chances that H₂ or CH₄ reacts at a collision with a metal were 1.6 decades off, too high in 12, which passes (rev-vdW-DF2 was 1.0 decades off, too high in 10, and passes). The 43 full layers' densities were 27% off, which misses. On metals the outcome was right for 42 of 43 molecules that react on heating, and 18 of 27 that leave whole, which misses. Another 5 of its slowest cases hadn't ended. No rate was checked for a precursor of Mo, Ru or Hf, on a native oxide, or for any precursor on a layer. These are calculated steps on ideal slabs, and no forecast of whether or where a film grows, even where the methods agree. A rule that we built on such steps called 22 of 50 published cases of selective deposition rightly (44%), where always saying “no selectivity” gets 25."], "members": [{"member": "AlN(0001), with NH₂ on three in four of the top Al atoms and NH₃ on the rest", "r²SCAN+rVV10": -1.33, "rev-vdW-DF2": -1.09, "optB88-vdW": -0.85}, {"member": "amorphous Al₂O₃ with 7.2 OH per nm²", "r²SCAN+rVV10": -0.54, "rev-vdW-DF2": -0.34, "optB88-vdW": -0.05}, {"member": "amorphous HfO₂ with 6.7 OH per nm²", "r²SCAN+rVV10": -0.71, "rev-vdW-DF2": -0.65, "optB88-vdW": -0.35}, {"member": "amorphous Si₃N₄ with 4.3 NH₂ and 4.3 NH per nm²", "r²SCAN+rVV10": -1.19, "rev-vdW-DF2": -0.94, "optB88-vdW": -0.69}, {"member": "amorphous Ta₂O₅ with 4.7 OH per nm²", "r²SCAN+rVV10": -0.53, "rev-vdW-DF2": -0.36, "optB88-vdW": -0.1}, {"member": "amorphous TiO₂ with 4.1 OH per nm²", "r²SCAN+rVV10": -0.56, "rev-vdW-DF2": -0.45, "optB88-vdW": -0.2}, {"member": "hydroxylated monoclinic ZrO₂(-111), with 4.5 bridging OH per nm²", "note": "Its binding on ZrO₂ has these doubts. The face has rearranged under the bound molecule, in that 1 of its Zr–O bonds parted. The binding includes that, and no barrier to it was searched for.", "r²SCAN+rVV10": -0.36, "rev-vdW-DF2": -0.32, "optB88-vdW": -0.04}, {"member": "methylated amorphous SiO₂ (a model of SiOCH), with 2.8 Si–CH₃ and 1.4 OH per nm²", "r²SCAN+rVV10": -1.03, "rev-vdW-DF2": -0.74, "optB88-vdW": -0.52}, {"member": "β-Si₃N₄(0001) with 6.0 OH and 6.0 NH per nm²", "r²SCAN+rVV10": -0.96, "rev-vdW-DF2": -0.69, "optB88-vdW": -0.47}], "agreement": {"margin": 0.05, "all methods": {"on_each_member's_sign": {"agree": 7, "disagree": 0, "too_close_to_tell": 2}, "on_each_pair's_order": {"agree": 29, "disagree": 0, "too_close_to_tell": 7}}, "rev-vdW-DF2 against r²SCAN+rVV10": {"on_each_member's_sign": {"agree": 9, "disagree": 0}, "on_each_pair's_order": {"agree": 29, "disagree": 0, "too_close_to_tell": 7}, "mean_difference": 0.181, "mean_absolute_difference_as_percent_of_the_mean_size": 22.6, "mean_absolute_difference_in_changes_between_members_as_percent_of_their_mean_size": 27.3}, "optB88-vdW against r²SCAN+rVV10": {"on_each_member's_sign": {"agree": 7, "disagree": 0, "too_close_to_tell": 2}, "on_each_pair's_order": {"agree": 31, "disagree": 0, "too_close_to_tell": 5}, "mean_difference": 0.438, "mean_absolute_difference_as_percent_of_the_mean_size": 54.6, "mean_absolute_difference_in_changes_between_members_as_percent_of_their_mean_size": 20.7}}}]}